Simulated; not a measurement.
{"formula": "RbMnAs", "space_group": "P4/nmm", "property": "band gap", "method": {"name": "HSE06, without phonons or spin–orbit coupling", "program": "dft", "known_error": "We have no test on such magnets, and in our tests on 44 magnetic insulators of 3d metals HSE06 missed the measured gap by 0.7 eV on average."}, "notes": ["Whether the gap is direct is judged in the zone of the magnetic cell, which is twice as large as the crystal's primitive cell and folds its bands.", "The remaining notes are on the crystal's structure and ground state.", "r²SCAN+rVV10 can choose the wrong magnetic order, or give one to a crystal that really has none."], "structure": {"origin_choice": 2, "cell": {"a": 4.381, "c": 8.14}, "sites": [["Rb", "2c", 0.25, 0.25, 0.3555], ["Mn", "2a", 0.75, 0.25, 0], ["As", "2c", 0.25, 0.25, 0.8271]], "relaxed_in": "r²SCAN+rVV10", "starting_structure": "a measured one from the Crystallography Open Database"}, "values": {"band_gap_eV": 1.71, "gap_type": "direct", "least_direct_gap_eV": 1.71}, "ground_state": {"method": "r²SCAN+rVV10", "program": "dft", "energy_above_hull_meV_per_atom": 0, "band_gap_eV": 1.22, "magnetic_order": "antiferromagnetic"}, "run_times": {"this_property": ["HSE06 single point with band energies (12 atoms, 36 k-points, bands at 5 k-points, spin-polarised): 46 s on 16 vCPUs (AMD EPYC).", "HSE06 single point (12 atoms, 36 k-points, spin-polarised): 1.9 min on 16 vCPUs (AMD EPYC).", "Together these used 43 vCPU-minutes."]}}